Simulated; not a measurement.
{"formula": "AgP3O8", "space_group": "C2/m", "property": "phonon spectrum", "method": {"name": "harmonic phonons by finite displacements in r²SCAN", "program": "Our DFT code for the forces and phonopy 4.13 for the interpolation, with our own scripts for the force constants and sums", "known_error": "In our tests of r²SCAN, 11 of 136 crystals with a measured structure had an imaginary mode, and in 7 crystals whose lowest mode was at 20i to 73i cm⁻¹, VASP's lay within 9 cm⁻¹ of it."}, "notes": ["The force constants are from frozen waves at 6 distinct wavevectors, on a superlattice that is at least 9 Å across.", "The LO–TO splitting is from Born charges and ε∞ found by perturbation theory in our DFT code with r²SCAN.", "The optical frequencies at Γ are without the shift of the longitudinal modes.", "The zone's boundary is listed only where a wave doubles the cell.", "The dispersion's lines are in the reciprocal axes of the conventional cell, and run from Γ up to the wave that doubles the primitive cell. A point with * is interpolated, which is least sure for the lowest branches, and can make a real mode imaginary. At ζ = 0 the longitudinal modes have their shift for that direction. On a superlattice under 10 Å across, a low mode with * can be off by half or more, as one was in our test of HfVGe.", "A negative frequency is an imaginary one.", "Wavevectors q are in the reciprocal axes of the conventional cell.", "The remaining notes are on the crystal's structure and ground state.", "r²SCAN puts Cu's and Ag's filled d levels too high, so such a compound's gap is typically 0.8 to 1.5 eV too narrow, and can close."], "caution": "Some of these results are doubtful; see the notes after them.", "values": {"has_imaginary_modes": true, "most_imaginary_frequency_cm-1": -91, "most_imaginary_at": "q = (1, 0, 0)", "highest_frequency_cm-1": 1310, "optical_frequencies_at_gamma_cm-1": [-31, 30, 63, 154, 207, 210, 217, 271, 304, 315, 317, 436, 444, 446, 486, 519, 520, 531, 549, 549, 589, 655, 663, 682, 740, 889, 939, 948, 1006, 1081, 1090, 1226, 1297], "highest_longitudinal_frequency_at_gamma_cm-1": 1309, "frequencies_at_zone_boundary_cm-1": {"q = (1, 0, 0)": [-91, 27, 41, 73, 165, 172, 190, 203, 234, 237, 361, 363, 368, 390, 390, 420, 430, 439, 468, 495, 510, 545, 570, 594, 663, 664, 664, 810, 893, 954, 1018, 1035, 1062, 1172, 1237, 1253], "q = (1, 0, 1/2)": [-85, 32, 55, 101, 154, 161, 184, 212, 220, 233, 363, 365, 377, 390, 391, 420, 428, 438, 468, 495, 508, 545, 570, 595, 660, 662, 664, 811, 893, 954, 1021, 1036, 1057, 1173, 1235, 1253], "q = (0, 0, 1/2)": [-50, 27, 34, 44, 61, 95, 124, 192, 214, 227, 277, 304, 314, 320, 436, 443, 451, 483, 519, 520, 530, 548, 551, 589, 655, 682, 683, 784, 889, 939, 948, 1007, 1090, 1105, 1298, 1305], "q = (1/2, 1/2, 0)": [21, 42, 75, 105, 165, 183, 209, 229, 248, 318, 326, 354, 361, 373, 380, 414, 428, 449, 473, 505, 512, 559, 569, 587, 656, 676, 684, 765, 924, 983, 1005, 1012, 1064, 1177, 1241, 1246], "q = (1/2, 1/2, 1/2)": [34, 34, 49, 106, 165, 182, 214, 237, 249, 317, 332, 337, 358, 378, 380, 418, 428, 449, 470, 506, 513, 558, 569, 582, 664, 677, 681, 765, 924, 982, 1002, 1016, 1064, 1167, 1243, 1250]}, "dispersion_cm-1": {"(ζ, 0, 0)": {"ζ = 0": [-31, 0, 0, 0, 30, 65, 154, 207, 210, 217, 271, 311, 315, 317, 436, 446, 446, 519, 520, 528, 531, 549, 589, 610, 655, 682, 685, 750, 889, 939, 948, 1059, 1090, 1138, 1248, 1297], "ζ = 1/2*": [-83, 25, 43, 84, 118, 129, 157, 209, 224, 225, 307, 324, 336, 363, 410, 428, 459, 475, 489, 497, 538, 575, 576, 585, 626, 663, 707, 784, 888, 954, 986, 1049, 1070, 1158, 1242, 1277], "ζ = 1": [-91, 27, 41, 73, 165, 172, 190, 203, 234, 237, 361, 363, 368, 390, 390, 420, 430, 439, 468, 495, 510, 545, 570, 594, 663, 664, 664, 810, 893, 954, 1018, 1035, 1062, 1172, 1237, 1253]}, "(0, ζ, 0)": {"ζ = 0": [-31, 0, 0, 0, 39, 63, 153, 207, 210, 222, 271, 304, 315, 318, 444, 446, 486, 510, 520, 531, 549, 549, 574, 589, 663, 682, 690, 740, 889, 939, 1006, 1081, 1090, 1103, 1226, 1297], "ζ = 1/2*": [23, 33, 63, 109, 172, 173, 231, 231, 291, 304, 314, 331, 362, 371, 376, 422, 428, 431, 496, 511, 539, 540, 557, 586, 662, 664, 685, 759, 952, 967, 1012, 1030, 1044, 1168, 1234, 1253], "ζ = 1": [-91, 27, 41, 73, 165, 172, 190, 203, 234, 237, 361, 363, 368, 390, 390, 420, 430, 439, 468, 495, 510, 545, 570, 594, 663, 664, 664, 810, 893, 954, 1018, 1035, 1062, 1172, 1237, 1253]}, "(0, 0, ζ)": {"ζ = 0": [-31, 0, 0, 0, 30, 77, 165, 207, 210, 217, 271, 304, 315, 317, 436, 446, 448, 486, 519, 520, 531, 549, 550, 589, 655, 682, 683, 784, 889, 939, 948, 1007, 1090, 1105, 1297, 1306], "ζ = 1/4*": [-43, 21, 21, 38, 56, 71, 150, 198, 212, 223, 274, 304, 315, 318, 436, 444, 450, 485, 519, 520, 531, 548, 551, 589, 655, 682, 683, 784, 889, 939, 948, 1007, 1090, 1105, 1297, 1306], "ζ = 1/2": [-50, 27, 34, 44, 61, 95, 124, 192, 214, 227, 277, 304, 314, 320, 436, 443, 451, 483, 519, 520, 530, 548, 551, 589, 655, 682, 683, 784, 889, 939, 948, 1007, 1090, 1105, 1298, 1305]}}, "density_of_states": {"bin_width_cm-1": 100, "percent_of_modes": [10, 8, 10, 12, 13, 13, 8, 3, 1, 6, 7, 3, 6, 0], "percent_imaginary": 0.8}, "mean_frequency_cm-1": null, "zero_point_energy_meV_per_atom": null, "vibrational_entropy_J_per_K_mol_atoms": null, "isochoric_heat_capacity_J_per_K_mol_atoms": null}, "structure": {"cell": {"a": 7.595, "b": 4.857, "c": 7.734, "beta": 86.93}, "sites": [["Ag", "2a", 0, 0, 0], ["P", "2c", 0, 0, 0.5], ["P", "4i", 0.3412, 0, 0.689], ["O", "4i", 0.2129, 0, 0.5398], ["O", "4i", 0.2663, 0, 0.8689], ["O", "8j", 0.0369, 0.2436, 0.3437]], "relaxed_in": "r²SCAN", "starting_structure": "a calculated one from the Open Quantum Materials Database"}, "ground_state": {"method": "r²SCAN", "program": "our DFT code", "energy_above_hull_meV_per_atom": 42, "magnetic_order": "none"}, "notes_on_the_results": {"notes": ["There are imaginary modes at 4 of the 6 wavevectors that were calculated. The lowest calculated mode is 91i cm⁻¹ at the zone-boundary point q = (1, 0, 0). It has 98% of its kinetic energy on O. O moves furthest. So the crystal would distort at 0 K, unless zero-point motion prevents it. Heat can make such a structure stable, which harmonic phonons can't show.", "The sums over the modes don't count as values, since they need every mode to be real. With every imaginary mode, which is 0.8% of all, taken as a real one of the same size, the sums over the zone give a mean frequency of 532 cm⁻¹, a zero-point energy of 99.0 meV per atom, and at 298 K an entropy of 16.2 and a heat capacity of 15.2 J/(K·mol of atoms). The lowest gap in the spectrum runs from 811 to 887 cm⁻¹."]}, "run_times": {"this_property": ["Our DFT code, r²SCAN single point, 101 runs: from 8 s (12 atoms, 72 k-points) to 51 s (24 atoms, 36 k-points) on 4 vCPUs, summing to 45 min.", "Our DFT code, r²SCAN DFPT permittivity and Born charges with their ground state (12 atoms, 64 k-points, further k-points of its own for the field's response): 9 s on 16 vCPUs (AMD EPYC).", "phonopy, phonon spectrum and thermal properties from given force constants (12 atoms): 4 s on 4 vCPUs (AMD EPYC).", "phonopy, phonon density of states from given force constants (12 atoms): 2 s on 4 vCPUs (AMD EPYC).", "phonopy, phonon dispersion from given force constants (12 atoms): 1 s on 4 vCPUs (AMD EPYC).", "Together these used 3.0 vCPU-hours."]}}